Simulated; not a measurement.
{"formula": "VNi12Ga3", "space_group": "P4/mmm", "property": "magnetic ground state among collinear orders", "method": {"name": "r²SCAN", "program": "dft", "known_error": "On metals of V to Ni other than oxides and halides in our tests, it told rightly whether a magnet has a net moment or is an antiferromagnet in 82 of 96, made strong magnets' net moments 14% too large on average, and gave moments to 13 of 22 that have no magnetic order. Its competing phases and elements may have used any of our builds. Put on one zero, their energies agreed within 0.13 meV per atom in nine of ten, but about one magnetic run in fifty ended in another state."}, "notes": ["The moments are spins alone, and a site's is that within a sphere whose radius is about 0.4 of its atom's shortest bond.", "A label such as Ni1 counts that element's sites, in the structure's order.", "Moments that are too large can reverse the polarisation's sign, as they do in iron.", "In our tests r²SCAN made most magnetic metals' net moments too large, a few by over half. A weak moment can be several times too large, and even a large one may not be real."], "caution": "Some of these results are doubtful; see the notes after them.", "values": {"magnetic_order": "ferromagnetic", "kind_of_order_is_decided_in_this_method": false, "net_moment_μB_per_formula_unit": 1.91, "magnetisation_T": 0.13, "site_moments_μB": {"V": -0.13, "Ni1": 0.03, "Ni2": 0.41, "Ni3": 0.19, "Ni4": 0.07, "Ni5": 0.34}, "spin_polarisation_at_fermi_level_percent": -66, "list_of_orders": [{"order": "parallel spins", "energy_meV_per_magnetic_atom": 0}, {"order": "spins opposed in all of the Ni3–Ni3 pairs at 7.00 Å", "energy_meV_per_magnetic_atom": 0.8}, {"order": "no moments", "energy_meV_per_magnetic_atom": 24}]}, "structure": {"cell": {"a": 3.534, "c": 14.089}, "sites": [["V", "1a", 0, 0, 0], ["Ni", "1c", 0.5, 0.5, 0], ["Ni", "1d", 0.5, 0.5, 0.5], ["Ni", "2h", 0.5, 0.5, 0.2482], ["Ni", "4i", 0, 0.5, 0.1214], ["Ni", "4i", 0, 0.5, 0.3746], ["Ga", "1b", 0, 0, 0.5], ["Ga", "2g", 0, 0, 0.2504]], "relaxed_in": "r²SCAN", "starting_structure": "a calculated one, made by putting other elements into a structure from the Materials Project or the Crystallography Open Database and relaxing it with the learned potential PET-OMat"}, "ground_state": {"method": "r²SCAN", "program": "dft", "energy_above_hull_meV_per_atom": 0}, "notes_on_the_results": {"notes": ["By their coarse meshes of k-points, the list's energies can be several meV off.", "The polarisation is averaged over about 0.1 eV, and is negative since it favours the minority spin.", "The magnetic order is undecided, since the lowest states are too close to rank with confidence. One of them has opposed spins and no net moment, and the values are for another. DFT often gives a metal weak moments that the real one lacks, so this one's may not be real.", "This is the lowest state found from 43 collinear starts. The list's distances and energies, per magnetic atom, are from rougher runs with fewer k-points, on the structure relaxed from parallel spins. With the full k-points, and relaxed only where that promised a gain, the best other state lies 0.9 meV per magnetic atom higher. The atoms that count as magnetic here are 5/12 of the Ni."]}}